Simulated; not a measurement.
{"formula": "Li4Ca3Si2N6", "space_group": "C2/m", "property": "shifts of the vibrations at Γ with pressure", "method": {"name": "harmonic modes at Γ, from force constants by perturbation theory in r²SCAN, in cells with 2% less and more volume, with the shape and atoms relaxed", "program": "The DFT code, with our own scripts for the modes and their slopes", "known_error": "In our tests on 14 insulators without moments, half of 62 measured slopes, all under 10 cm⁻¹ per GPa, were met within 0.4, and nine in ten within 1.1."}, "notes": ["A Grüneisen parameter is −d ln ν/d ln V, and a slope is that times the frequency over the bulk modulus, both at zero pressure and 0 K.", "In our tests, two codes' Grüneisen parameters differed by up to 0.15 for lines above 170 cm⁻¹, and mostly by up to 0.4 for those from 90 to 150, and none under 90 was compared. For a line near 90 cm⁻¹ that pressure softens fast, they were −5.9 and −4.4.", "Polar modes are taken at their transverse frequencies.", "The cell's angles change too, so the axes' changes needn't add up to the volume's.", "The remaining notes are on the crystal's structure and ground state.", "The gap in r²SCAN is typically 20 to 30% too narrow, by our tests."], "values": {"highest_mode_slope_cm-1_per_GPa": 6.9, "highest_mode_gruneisen_parameter": 0.82, "least_gruneisen_parameter_of_modes_from_50_cm-1": 0.5, "modes": [{"frequency_cm-1": 80, "symmetry": "Bu", "allowed_in": "infrared", "gruneisen_parameter": 5.7, "slope_cm-1_per_GPa": 4.3, "kinetic_energy_and_motion": "Ca 78%"}, {"frequency_cm-1": 149, "symmetry": "Au", "allowed_in": "infrared", "gruneisen_parameter": 3.1, "slope_cm-1_per_GPa": 4.3, "kinetic_energy_and_motion": "Ca 62%, N 25%"}, {"frequency_cm-1": 161, "symmetry": "Bg", "allowed_in": "Raman", "gruneisen_parameter": 2.5, "slope_cm-1_per_GPa": 3.8, "kinetic_energy_and_motion": "Ca 86%"}, {"frequency_cm-1": 167, "symmetry": "Au", "allowed_in": "infrared", "gruneisen_parameter": 0.8, "slope_cm-1_per_GPa": 1.2, "kinetic_energy_and_motion": "Ca 85%"}, {"frequency_cm-1": 176, "symmetry": "Ag", "allowed_in": "Raman", "gruneisen_parameter": 1.36, "slope_cm-1_per_GPa": 2.2, "kinetic_energy_and_motion": "Ca 88%"}, {"frequency_cm-1": 178, "symmetry": "Bu", "allowed_in": "infrared", "gruneisen_parameter": 2.42, "slope_cm-1_per_GPa": 4.0, "kinetic_energy_and_motion": "Ca 69%"}, {"frequency_cm-1": 208, "symmetry": "Bg", "allowed_in": "Raman", "gruneisen_parameter": 0.83, "slope_cm-1_per_GPa": 1.6, "kinetic_energy_and_motion": "N 64%, Ca 17%; turns Si₂N₆ groups"}, {"frequency_cm-1": 239, "symmetry": "Bu", "allowed_in": "infrared", "gruneisen_parameter": 1.99, "slope_cm-1_per_GPa": 4.5, "kinetic_energy_and_motion": "Ca 74%, N 18%"}, {"frequency_cm-1": 264, "symmetry": "Au", "allowed_in": "infrared", "gruneisen_parameter": 2.16, "slope_cm-1_per_GPa": 5.3, "kinetic_energy_and_motion": "N 83%; bends Si₂N₆ groups"}, {"frequency_cm-1": 267, "symmetry": "Bg", "allowed_in": "Raman", "gruneisen_parameter": 1.67, "slope_cm-1_per_GPa": 4.2, "kinetic_energy_and_motion": "N 55%, Ca 27%; turns Si₂N₆ groups"}, {"frequency_cm-1": 289, "symmetry": "Bg", "allowed_in": "Raman", "gruneisen_parameter": 1.77, "slope_cm-1_per_GPa": 4.8, "kinetic_energy_and_motion": "Li 46%, Ca 38%"}, {"frequency_cm-1": 293, "symmetry": "Bu", "allowed_in": "infrared", "gruneisen_parameter": 1.52, "slope_cm-1_per_GPa": 4.2, "kinetic_energy_and_motion": "Ca 58%, Si 16%"}, {"frequency_cm-1": 295, "symmetry": "Ag", "allowed_in": "Raman", "gruneisen_parameter": 1.17, "slope_cm-1_per_GPa": 3.3, "kinetic_energy_and_motion": "N 45%, Si 39%; turns Si₂N₆ groups"}, {"frequency_cm-1": 326, "symmetry": "Bu", "allowed_in": "infrared", "gruneisen_parameter": 1.65, "slope_cm-1_per_GPa": 5.0, "kinetic_energy_and_motion": "Li 69%, Ca 18%"}, {"frequency_cm-1": 354, "symmetry": "Bg", "allowed_in": "Raman", "gruneisen_parameter": 0.74, "slope_cm-1_per_GPa": 2.5, "kinetic_energy_and_motion": "Li 42%, N 34%, Ca 24%"}, {"frequency_cm-1": 390, "symmetry": "Ag", "allowed_in": "Raman", "gruneisen_parameter": 0.94, "slope_cm-1_per_GPa": 3.5, "kinetic_energy_and_motion": "N 74%, Si 23%; bends Si₂N₆ groups"}, {"frequency_cm-1": 394, "symmetry": "Au", "allowed_in": "infrared", "gruneisen_parameter": 2.31, "slope_cm-1_per_GPa": 8.5, "kinetic_energy_and_motion": "Li 62%, N 37%"}, {"frequency_cm-1": 416, "symmetry": "Bg", "allowed_in": "Raman", "gruneisen_parameter": 0.97, "slope_cm-1_per_GPa": 3.8, "kinetic_energy_and_motion": "N 49%, Li 26%, Si 24%; bends Si₂N₆ groups"}, {"frequency_cm-1": 435, "symmetry": "Bu", "allowed_in": "infrared", "gruneisen_parameter": 1.57, "slope_cm-1_per_GPa": 6.4, "kinetic_energy_and_motion": "Li 74%, N 17%"}, {"frequency_cm-1": 444, "symmetry": "Bg", "allowed_in": "Raman", "gruneisen_parameter": 0.76, "slope_cm-1_per_GPa": 3.2, "kinetic_energy_and_motion": "N 94%; bends Si₂N₆ groups"}, {"frequency_cm-1": 450, "symmetry": "Bu", "allowed_in": "infrared", "gruneisen_parameter": 0.78, "slope_cm-1_per_GPa": 3.3, "kinetic_energy_and_motion": "N 81%; bends Si₂N₆ groups"}, {"frequency_cm-1": 451, "symmetry": "Ag", "allowed_in": "Raman", "gruneisen_parameter": 1.05, "slope_cm-1_per_GPa": 4.5, "kinetic_energy_and_motion": "Li 96%"}, {"frequency_cm-1": 457, "symmetry": "Au", "allowed_in": "infrared", "gruneisen_parameter": 1.23, "slope_cm-1_per_GPa": 5.3, "kinetic_energy_and_motion": "N 66%, Li 32%; bends Si₂N₆ groups"}, {"frequency_cm-1": 473, "symmetry": "Ag", "allowed_in": "Raman", "gruneisen_parameter": 0.86, "slope_cm-1_per_GPa": 3.8, "kinetic_energy_and_motion": "N 57%, Si 28%"}, {"frequency_cm-1": 484, "symmetry": "Bu", "allowed_in": "infrared", "gruneisen_parameter": 1.14, "slope_cm-1_per_GPa": 5.2, "kinetic_energy_and_motion": "N 76%; bends Si₂N₆ groups"}, {"frequency_cm-1": 502, "symmetry": "Bg", "allowed_in": "Raman", "gruneisen_parameter": 1.86, "slope_cm-1_per_GPa": 8.8, "kinetic_energy_and_motion": "Li 78%"}, {"frequency_cm-1": 514, "symmetry": "Au", "allowed_in": "infrared", "gruneisen_parameter": 1.15, "slope_cm-1_per_GPa": 5.6, "kinetic_energy_and_motion": "Li 61%, N 35%"}, {"frequency_cm-1": 522, "symmetry": "Ag", "allowed_in": "Raman", "gruneisen_parameter": 1.48, "slope_cm-1_per_GPa": 7.3, "kinetic_energy_and_motion": "Li 71%, Si 22%"}, {"frequency_cm-1": 535, "symmetry": "Bu", "allowed_in": "infrared", "gruneisen_parameter": 1.37, "slope_cm-1_per_GPa": 6.9, "kinetic_energy_and_motion": "Li 76%, N 16%"}, {"frequency_cm-1": 537, "symmetry": "Au", "allowed_in": "infrared", "gruneisen_parameter": 0.55, "slope_cm-1_per_GPa": 2.8, "kinetic_energy_and_motion": "Li 44%, N 41%"}, {"frequency_cm-1": 566, "symmetry": "Bg", "allowed_in": "Raman", "gruneisen_parameter": 1.55, "slope_cm-1_per_GPa": 8.3, "kinetic_energy_and_motion": "Li 80%"}, {"frequency_cm-1": 566, "symmetry": "Ag", "allowed_in": "Raman", "gruneisen_parameter": 1.29, "slope_cm-1_per_GPa": 6.9, "kinetic_energy_and_motion": "Li 83%"}, {"frequency_cm-1": 583, "symmetry": "Ag", "allowed_in": "Raman", "gruneisen_parameter": 0.71, "slope_cm-1_per_GPa": 3.9, "kinetic_energy_and_motion": "N 43%, Si 40%, Li 17%; bends Si₂N₆ groups"}, {"frequency_cm-1": 611, "symmetry": "Ag", "allowed_in": "Raman", "gruneisen_parameter": 0.61, "slope_cm-1_per_GPa": 3.5, "kinetic_energy_and_motion": "N 92%; bends Si₂N₆ groups"}, {"frequency_cm-1": 621, "symmetry": "Au", "allowed_in": "infrared", "gruneisen_parameter": 1.06, "slope_cm-1_per_GPa": 6.2, "kinetic_energy_and_motion": "Li 66%, N 17%, Si 17%"}, {"frequency_cm-1": 659, "symmetry": "Bu", "allowed_in": "infrared", "gruneisen_parameter": 0.52, "slope_cm-1_per_GPa": 3.2, "kinetic_energy_and_motion": "N 58%, Si 32%; stretches Si–N"}, {"frequency_cm-1": 682, "symmetry": "Ag", "allowed_in": "Raman", "gruneisen_parameter": 0.54, "slope_cm-1_per_GPa": 3.5, "kinetic_energy_and_motion": "N 87%; stretches Si–N symmetrically"}, {"frequency_cm-1": 689, "symmetry": "Bu", "allowed_in": "infrared", "gruneisen_parameter": 0.5, "slope_cm-1_per_GPa": 3.2, "kinetic_energy_and_motion": "Si 51%, N 45%; stretches Si–N"}, {"frequency_cm-1": 832, "symmetry": "Bu", "allowed_in": "infrared", "gruneisen_parameter": 0.94, "slope_cm-1_per_GPa": 7.3, "kinetic_energy_and_motion": "N 88%; stretches Si–N symmetrically"}, {"frequency_cm-1": 866, "symmetry": "Au", "allowed_in": "infrared", "gruneisen_parameter": 0.99, "slope_cm-1_per_GPa": 8.1, "kinetic_energy_and_motion": "N 61%, Si 38%; stretches Si–N antisymmetrically"}, {"frequency_cm-1": 887, "symmetry": "Bg", "allowed_in": "Raman", "gruneisen_parameter": 0.94, "slope_cm-1_per_GPa": 7.9, "kinetic_energy_and_motion": "N 65%, Si 34%; stretches Si–N antisymmetrically"}, {"frequency_cm-1": 894, "symmetry": "Ag", "allowed_in": "Raman", "gruneisen_parameter": 0.82, "slope_cm-1_per_GPa": 6.9, "kinetic_energy_and_motion": "N 76%, Si 23%; stretches Si–N symmetrically"}], "bulk_modulus_GPa": 106, "percent_change_of_axes_for_1_percent_of_volume": {"a": 0.3, "b": 0.36, "c": 0.34}}, "structure": {"cell": {"a": 5.775, "b": 9.679, "c": 5.958, "beta": 90.55}, "sites": [["Li", "8j", 0.1394, 0.3244, 0.8744], ["Ca", "2a", 0, 0, 0], ["Ca", "4h", 0, 0.1855, 0.5], ["Si", "4i", 0.3818, 0, 0.6693], ["N", "4i", 0.3071, 0, 0.3676], ["N", "8j", 0.2146, 0.3506, 0.2093]], "relaxed_in": "r²SCAN", "starting_structure": "a calculated one from the Materials Project"}, "ground_state": {"method": "r²SCAN", "program": "dft", "energy_above_hull_meV_per_atom": 0, "magnetic_order": "none"}, "notes_on_the_results": {"notes": ["A separate calculation of its harmonic spectrum, by frozen waves, found no imaginary mode at its own wavevectors."]}, "run_times": {"this_property": ["r²SCAN relaxation in a fixed cell, 7 runs (15 atoms, 240 k-points): from 10 s (3 steps) to 20 s (5 steps) on 16 vCPUs (AMD EPYC), summing to 1.7 min.", "r²SCAN DFPT Γ-point phonons with their ground state, 3 runs (15 atoms, 96 k-points): 13 to 47 s each on 16 vCPUs, summing to 98 s.", "Together these used 53 vCPU-minutes."]}}